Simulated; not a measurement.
{"formula": "AgIn2Ga2", "space_group": "Ibam", "property": "plasma frequency and Fermi velocity", "method": {"name": "r²SCAN", "program": "The DFT code and BoltzTraP2 26.3.1", "known_error": "In our tests on 28 metals, its plasma frequencies missed the measured ones by 13% in the median and were mostly too high, most of all in the magnets Fe and FeSn, at 1.7 and 2.6 times the measured."}, "notes": ["BoltzTraP2 interpolated the bands from 2921 irreducible k-points. The sums over the Fermi surface are at 300 K, without spin–orbit coupling. The plasma frequency is Drude's, unscreened. All electrons are taken to have one mean free path λ, which isn't calculated. Correlations that make electrons heavier are left out."], "structure": {"cell": {"a": 6.537, "b": 11.583, "c": 5.837}, "sites": [["Ag", "4a", 0, 0, 0.25], ["In", "8j", 0.1779, 0.3729, 0], ["Ga", "8j", 0.2542, 0.1366, 0]], "relaxed_in": "r²SCAN", "starting_structure": "a calculated one from the Alexandria database"}, "values": {"plasma_frequency_eV": 6.44, "rms_fermi_velocity_1e5_m_per_s": 9.77, "resistivity_times_mean_free_path_1e-16_ohm_m2": 12.2, "lowest_plasma_frequency_eV": 5.48, "highest_plasma_frequency_eV": 7.44, "resistivity_times_mean_free_path_along_best_axis_1e-16_ohm_m2": 9.72, "resistivity_times_mean_free_path_along_worst_axis_1e-16_ohm_m2": 15.5}, "ground_state": {"method": "r²SCAN", "program": "dft", "energy_above_hull_meV_per_atom": 86, "magnetic_order": "none"}, "notes_on_the_results": {"notes": ["The plasma frequency is 7.44 eV along c, 6.24 along b and 5.48 along a, with a root mean square of 6.44. On their own k-mesh, these sums have 0.37 states per eV and atom at the Fermi level.", "The resistivity times λ is 9.72 × 10⁻¹⁶ Ω m² along c, 12.7 along b and 15.5 along a, with a harmonic mean of 12.2."]}, "run_times": {"this_property": ["r²SCAN single point with band energies, 10 runs (10 atoms, 240 k-points): from 8 s (bands at 65 k-points) to 45 s (bands at 1,460 k-points) on 16 vCPUs (AMD EPYC), summing to 4.5 min.", "BoltzTraP2, band interpolation and Boltzmann transport, 5 runs (10 atoms, 9 bands): from 12 s (65 irreducible k-points) to 68 s (2,921 irreducible k-points) on 4 vCPUs (AMD EPYC), summing to 2.2 min.", "Together these used 80 vCPU-minutes."]}}